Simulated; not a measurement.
{"material": "amorphous Sb₃₃Ge₁₄Te₅₃", "nominal_atomic_percent": {"Ge": 14.0, "Sb": 33.0, "Te": 53.0}, "how_its_cells_were_made": "A learned potential (a NEP) cooled 6 melts of about 100 atoms (starting temperature 1200 K) at 0.7 to 6.3 K/ps, under 0.3 GPa, and another, PET-MAD, annealed them. VASP, in r²SCAN+rVV10 without spin, then relaxed each glass's atoms and volume at 0 K. The melts were cooled under a load, which was chosen to bring six trial glasses near their measured densities. So fast a quench leaves more disorder than a real glass has, and the composition may really crystallise or unmix.", "remarks": ["Some of these results are doubtful; see the notes after them."], "cell": "Number 4 of 5. One cell's values scatter about the glass's.", "atoms_in_the_cell": {"Ge": 14, "Sb": 32, "Te": 52}, "structure": {"method": "A learned potential's quench, last relaxed in r²SCAN+rVV10 by our DFT code.", "cubic_cell_side_angstrom": 14.928, "positions_angstrom": {"Ge": [[14.66, 5.43, 7.5], [3.62, 8.17, 13.85], [3.27, 12.2, 8.43], [2.35, 3.2, 11.6], [3.52, 4.75, 7.95], [1.38, 2.55, 0.45], [1.04, 12.73, 4.3], [9.35, 9.03, 8.49], [7.56, 1.52, 1.73], [2.09, 2.12, 5.26], [5.71, 9.25, 2.81], [11.57, 13.23, 13.26], [2.21, 9.91, 2.22], [4.12, 11.46, 1.92]], "Sb": [[8.68, 5.13, 7.31], [7.91, 5.74, 1.41], [10.5, 13.13, 5.98], [6.82, 13.55, 13.19], [4.15, 14.84, 13.74], [0.3, 5.26, 11.31], [14.13, 12.78, 9.88], [6.79, 6.84, 10.75], [0.73, 6.92, 5.49], [6.96, 9.51, 0.34], [8.02, 2.4, 4.22], [13.08, 9.99, 6.62], [5.38, 0.16, 8.51], [6.86, 3.23, 12.72], [13.57, 1.33, 6.93], [13.51, 4.03, 3.45], [7.22, 11.1, 9.14], [8.51, 12.59, 1.63], [0.21, 6.52, 13.91], [10.84, 5.97, 11.19], [5.52, 13.0, 10.58], [10.3, 7.24, 4.24], [12.59, 12.17, 2.37], [5.37, 3.83, 4.16], [12.86, 1.53, 12.77], [2.45, 8.07, 9.97], [0.6, 12.8, 14.7], [8.56, 0.87, 12.6], [11.57, 5.98, 0.44], [5.24, 12.57, 4.89], [9.4, 13.13, 9.19], [3.0, 12.76, 12.04]], "Te": [[10.8, 1.0, 6.54], [1.26, 3.43, 8.21], [10.85, 6.96, 7.49], [6.82, 7.17, 7.88], [2.48, 13.59, 1.94], [13.06, 6.95, 3.31], [8.95, 4.13, 9.92], [10.36, 14.12, 3.26], [11.71, 10.44, 9.05], [12.6, 4.04, 6.67], [13.59, 11.62, 12.4], [6.21, 14.24, 2.06], [9.99, 4.2, 3.31], [4.97, 9.12, 10.82], [1.41, 4.64, 3.92], [1.28, 10.41, 8.68], [9.17, 8.43, 11.2], [3.76, 1.69, 3.15], [2.01, 10.21, 4.79], [4.46, 10.77, 14.26], [3.33, 7.02, 6.68], [5.43, 3.26, 6.97], [5.85, 3.06, 0.43], [7.98, 0.78, 9.44], [14.66, 1.06, 4.3], [1.7, 14.29, 10.0], [14.78, 10.32, 1.07], [13.83, 3.78, 0.51], [4.13, 5.08, 10.45], [2.84, 7.51, 1.48], [6.81, 6.93, 3.8], [10.96, 10.08, 4.76], [13.0, 3.63, 10.84], [9.67, 0.99, 0.33], [11.15, 11.15, 0.17], [2.81, 4.45, 13.98], [14.08, 7.12, 9.47], [12.3, 0.04, 10.37], [6.96, 14.36, 6.25], [13.33, 12.8, 6.14], [6.33, 6.98, 14.22], [5.36, 10.59, 6.98], [9.66, 8.02, 1.4], [2.66, 13.83, 6.27], [9.84, 4.57, 13.46], [12.52, 7.7, 13.41], [7.63, 10.96, 3.85], [13.54, 14.41, 0.91], [1.22, 8.88, 12.51], [0.72, 1.03, 13.17], [4.66, 1.64, 11.57], [9.38, 12.11, 11.82]]}}, "density": {"method": "The volume that VASP's r²SCAN+rVV10 gave after the learned potential's quench.", "known_error": "It was about 4% under the measured density in 32 chalcogenide glasses and films.", "g_per_cm3": 5.76}, "thermal_conductivity": {"method": "Calculated by the harmonic theory of Allen and Feldman, in r²SCAN+rVV10 without spin, by our plane-wave PAW DFT code. That relaxed the cell's atoms again at its volume, to 0.003 eV/Å, and found its force constants by perturbation theory, at 300 eV and Γ. They were interpolated to 4×4×4 wavevectors, with the long-ranged forces of the Born charges. A mode's diffusivity sums its couplings to the others by the heat flux, and we gave that sum's delta function a Gaussian's standard deviation of 0.28 meV, which is four spacings of the lower half of the modes. The modes have Bose–Einstein statistics, and the structure is frozen at every temperature. Anharmonicity, the long free paths of sound waves, any electrons' heat and a film's interfaces are left out.", "known_error": "It usually reads low, and it failed its check on changes. For about 35 chalcogenide glasses and films at room temperature, it gave a median of about 0.75 of the measured value, and 0.6 to 1.15 for eight in ten. Most bulk selenides read about 0.7, as did Ge₂Sb₂Te₅, the best-measured film, while one laboratory's films and two Te-rich glasses mostly read high. It followed the changes among bulk Ge–Ga–Se glasses, but among like tellurides it did worse than assuming none. Other temperatures are unchecked, and many such glasses soften or crystallise below 600 K.", "at_300_k_w_per_m_k": 0.159, "along_x_y_and_z_at_300_k_w_per_m_k": [0.177, 0.148, 0.152], "by_temperature_w_per_m_k": {"100 K": 0.148, "150 K": 0.154, "200 K": 0.157, "250 K": 0.158, "300 K": 0.159, "400 K": 0.16, "500 K": 0.16, "600 K": 0.16}}, "dielectric_response": {"method": "Perturbation theory in r²SCAN+rVV10 by our DFT code, on one shifted k-point, with the ions' part from the harmonic modes at Γ. One soft mode can dominate that part in a cell.", "known_error": "These weren't checked against measurements, and defect levels in a quenched cell's gap can inflate them. In 99 chalcogenide cells the electronic constant was a median 6% above that of a method in VASP, and the static one 9%. In this cell, the program warned that the k-points may be too few for this response.", "electronic_dielectric_constant": 21.3, "static_dielectric_constant": 44.3, "mean_born_charges_e": {"Ge": 2.29, "Sb": 2.87, "Te": -2.38}}, "notes_on_the_results": {"remarks": ["3 of the 6 melts showed Bragg peaks at first, and ended amorphous only when cooled again, faster.", "1 of the 6 melts ended with crystallites or stacked layers, and is left out."]}, "run_times": ["r²SCAN+rVV10 relaxation, perturbation theory with a field and Allen–Feldman sums in our DFT code (98 atoms): 3,206 s on 16 vCPUs (AMD EPYC)."]}